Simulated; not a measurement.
{"formula": "Rb2LiHgBr5", "space_group": "Cmc2_1", "property": "electric field gradients and quadrupole couplings", "method": {"name": "r²SCAN+rVV10", "program": "dft", "known_error": "These runs use's own PAW data, which differ from the ground state's."}, "notes": ["The gradients are for atoms at rest. Vzz is the tensor's principal value of largest size. A coupling is the size of eQVzz/h, for the isotope's tabulated quadrupole moment Q (Stone, IAEA, INDC(NDS)-0833, 2021). A site's number counts its element's sites in the structure's order.", "Spin–orbit coupling is left out, which can move the gradients at and beside Hg. In our tests it moved some heavy elements' by next to nothing, and Bi's in Bi₂Se₃ by over half.", "We haven't compared a gradient at Hg with measurement, so the known error doesn't cover it.", "The remaining notes are on the crystal's structure and ground state.", "The gap of a halide in r²SCAN+rVV10 is typically 25 to 35% too narrow, by our tests."], "caution": "Some of these results are doubtful; see the notes after them.", "structure": {"cell": {"a": 4.449, "b": 19.137, "c": 13.49}, "sites": [["Rb", "4a", 0, 0.1124, 0], ["Rb", "4a", 0, 0.1288, 0.3843], ["Li", "4a", 0, 0.432, 0.255], ["Hg", "4a", 0, 0.209, 0.6724], ["Br", "4a", 0, 0.0667, 0.66], ["Br", "4a", 0, 0.288, 0.0349], ["Br", "4a", 0, 0.3064, 0.3219], ["Br", "4a", 0, 0.3466, 0.6903], ["Br", "4a", 0, 0.5008, 0.4071]], "relaxed_in": "r²SCAN+rVV10", "starting_structure": "a calculated one from the Alexandria database"}, "values": {"sites": {"Rb1": {"Vzz_1e21_V_per_m2": -3.37, "asymmetry": 0.79, "isotope": "87Rb", "quadrupole_coupling_size_MHz": 10.9, "highest_NQR_line_MHz": 5.99}, "Rb2": {"Vzz_1e21_V_per_m2": 2.09, "asymmetry": 0.2, "isotope": "87Rb", "quadrupole_coupling_size_MHz": 6.75, "highest_NQR_line_MHz": 3.4}, "Li": {"Vzz_1e21_V_per_m2": -0.057, "asymmetry": 0.88, "isotope": "7Li", "quadrupole_coupling_size_MHz": 0.056, "highest_NQR_line_MHz": 0.031}, "Hg": {"Vzz_1e21_V_per_m2": -19.5, "asymmetry": 0.48, "Vzz_axis": "towards a neighbouring Br", "isotope": "201Hg", "quadrupole_coupling_size_MHz": 183, "highest_NQR_line_MHz": 94.7}, "Br1": {"Vzz_1e21_V_per_m2": 23.3, "asymmetry": 0.32, "isotope": "79Br", "quadrupole_coupling_size_MHz": 174, "highest_NQR_line_MHz": 88.5}, "Br2": {"Vzz_1e21_V_per_m2": -16.8, "asymmetry": 0.77, "isotope": "79Br", "quadrupole_coupling_size_MHz": 126, "highest_NQR_line_MHz": 68.8}, "Br3": {"Vzz_1e21_V_per_m2": -8.43, "asymmetry": 0.96, "isotope": "79Br", "quadrupole_coupling_size_MHz": 62.9, "highest_NQR_line_MHz": 35.9}, "Br4": {"Vzz_1e21_V_per_m2": 31.1, "asymmetry": 0.08, "isotope": "79Br", "quadrupole_coupling_size_MHz": 232, "highest_NQR_line_MHz": 116}, "Br5": {"Vzz_1e21_V_per_m2": 3.22, "asymmetry": 0.44, "isotope": "79Br", "quadrupole_coupling_size_MHz": 24.0, "highest_NQR_line_MHz": 12.4}}}, "ground_state": {"method": "r²SCAN+rVV10", "program": "dft", "energy_above_hull_meV_per_atom": 16, "magnetic_order": "none"}, "notes_on_the_results": {"notes": ["Where the asymmetry is near 1, Vzz's sign and axis say little."]}, "run_times": {"this_property": ["r²SCAN+rVV10 single point with electric field gradients (18 atoms, 80 k-points): 55 s on 4 vCPUs (Intel Xeon)."]}}